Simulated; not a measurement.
{"formula": "Pd3CuS", "space_group": "P2_1", "property": "electric field gradients and quadrupole couplings", "method": {"name": "r²SCAN", "program": "dft", "known_error": "In our tests on 74 crystals, 83 quadrupole couplings of various elements lay typically 10% from the measured ones, and within 25% four times in five, though small ones can be far off."}, "notes": ["The gradients are for atoms at rest. Vzz is the tensor's principal value of largest size. A coupling is the size of eQVzz/h, for the isotope's tabulated quadrupole moment Q (Stone, IAEA, INDC(NDS)-0833, 2021). A site's number counts its element's sites in the structure's order."], "caution": "Some of these results are doubtful; see the notes after them.", "structure": {"cell": {"a": 5.378, "b": 4.371, "c": 6.357, "beta": 91}, "sites": [["Pd", "2a", 0.171, 0, 0.2208], ["Pd", "2a", 0.2119, 0.4944, 0.5107], ["Pd", "2a", 0.3134, 0.5073, 0.9789], ["Cu", "2a", 0.1122, 0.9896, 0.8016], ["S", "2a", 0.482, 0.1926, 0.7121]], "relaxed_in": "r²SCAN", "starting_structure": "a calculated one from the Alexandria database"}, "values": {"sites": {"Pd1": {"Vzz_1e21_V_per_m2": null}, "Pd2": {"Vzz_1e21_V_per_m2": null}, "Pd3": {"Vzz_1e21_V_per_m2": null}, "Cu": {"Vzz_1e21_V_per_m2": 2.25, "asymmetry": 0.69, "Vzz_axis": "at 17° to its shortest bond (to S)", "isotope": "63Cu", "quadrupole_coupling_size_MHz": 11.9, "highest_NQR_line_MHz": 6.43}, "S": {"Vzz_1e21_V_per_m2": -4.52, "asymmetry": 0.52, "isotope": "33S", "quadrupole_coupling_size_MHz": 7.59, "highest_NQR_line_MHz": 3.96}}}, "ground_state": {"method": "r²SCAN", "program": "dft", "energy_above_hull_meV_per_atom": 102, "magnetic_order": "none"}, "notes_on_the_results": {"notes": ["In 10²¹ V/m², Vzz comes out as +2.98 (asymmetry 0.23) at Pd1, +2.46 (asymmetry 0.55) at Pd2 and +5.45 (asymmetry 0.31) at Pd3. That isn't given as a value, since it's what is left of large parts that cancel, on which our codes have disagreed.", "By Löwdin's projections, Cu's d orbitals hold 9.75 electrons, and dxy + dx²−y² − (dxz + dyz)/2 − dz² is +0.08, with z along the axis of Vzz. These counts move charge from anions to cations, so they compare only between sites with like neighbours, and to about 0.03 electron. A positive imbalance makes Vzz more positive, but uneven p orbitals, which aren't counted, often outweigh it.", "At S, a coarser mesh of k-points may change the gradient by up to a quarter, or by 0.04 × 10²¹ V/m² where it is small."]}, "run_times": {"this_property": ["r²SCAN single point with electric field gradients, 2 runs (10 atoms): 71 s (1,200 k-points) and 1.9 min (2,574 k-points) on 16 vCPUs (Intel Xeon).", "r²SCAN single point (10 atoms, 576 k-points): 27 s on 16 vCPUs (AMD EPYC).", "Together these used 57 vCPU-minutes."]}}